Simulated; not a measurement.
{"formula": "MnFe2Sn3", "space_group": "Cmmm", "property": "thermal expansion", "method": {"name": "the quasi-harmonic approximation to first order (Grüneisen's relation), by finite displacements in r²SCAN", "program": "The DFT code for the forces and stresses, with our own scripts for the phonons and their sums", "known_error": "In our test of r²SCAN on 24 metals, mostly elements, the mean coefficient near 300 K was typically 10% from the measured one, and nine in ten were within 27%, while along an axis r²SCAN and PBEsol differed by up to 7 × 10⁻⁶/K in seven metals, and by 17 in a layered one."}, "notes": ["The phonons are frozen waves at 3 special wavevectors, in supercells of up to 24 atoms, with the crystal pulled and pushed by up to 0.8%.", "The modes and the stiffness are kept as at 0 K, so above 300 K a real crystal's coefficient usually rises further than these do.", "The full quasi-harmonic approximation, which lets the crystal soften as it swells, is no surer than the first order. Here the full approximation takes each frequency as a straight line in the strain. In our test on seven cubic crystals, a fifth to a third of its rise over the first-order value came from that simplification.", "In our test, a finer set of wavevectors typically moved the Grüneisen parameter of a group of modes by under 0.1, but by up to 0.4, and its mean frequency by up to 6%.", "The listed modes are at the volume of 0 K, and their Grüneisen parameters are for pressure from all sides. A single mode's is less sure than a group's, above all at a low frequency.", "In a metal the axes are much less sure than their mean.", "Left out are defects, melting and other changes of phase, and any anharmonicity beyond the modes' shift with strain.", "The spins are held in their order of 0 K at every temperature, so the change of volume as that order is lost, as in Invar, is left out too, as is their heat capacity.", "Heat's excitation of an ion's low-lying d or f levels isn't calculated, so where such levels are unequally filled the axes can be far off.", "In our test of r²SCAN on magnetic metals, the mean coefficient was 1% too high for Fe, 18% too high for Co, 19% too low for Ni (against values from memory), and 2.4 times the measured one for Cr, which is near its Néel point.", "A mean coefficient is over the directions, and at one temperature unless a range is named. The bulk moduli are Reuss's bound. Those at 0 and 300 K are the static lattice's at those temperatures' volumes, so they have only the softening that comes from swelling. The modes are grouped by frequency, and their Grüneisen parameters are weighted by heat capacity. Those, the thermal pressures and any compliances are at the volume of 0 K with zero-point motion, and the mean coefficient is the thermal pressure over three times the modulus there.", "Wavevectors q are in the reciprocal axes of the conventional cell.", "The values leave out spin–orbit coupling.", "The remaining notes are on the crystal's structure and ground state.", "r²SCAN puts the magnetic metals Cr, Fe and Co too low in energy beside many of their compounds, so one that has been made can seem unstable, most of all where that element is among its competing phases. r²SCAN puts grey tin, the reference for Sn, about 0.1 eV per atom too far below white tin, the metal (against the real difference in Mehl et al., arXiv:2010.07168). So a metal's formation energy can be about 0.1 eV too high for each Sn atom, as our fit to measured intermetallics also finds, with a wide scatter. That changes its energy above the hull only where elemental Sn is a competing phase.", "r²SCAN can give a metal moments that are too large, or that the real one lacks, and can choose the wrong order."], "caution": "Some of these results are doubtful; see the notes after them.", "values": {"mean_linear_expansion_at_300_K_1e-6_per_K": 17.6, "expansion_by_axis_at_300_K_1e-6_per_K": {"a": 15.9, "b": 19.5, "c": 17.2}, "thermal_pressure_by_axis_at_300_K_MPa_per_K": {"a": 3.9, "b": 3.8, "c": 3.5}, "compliances_at_0_K_per_TPa": {"S11": 6.65, "S22": 7.9, "S33": 6.48, "S12": -1.93, "S13": -0.69, "S23": -0.82}, "mean_linear_expansion_by_temperature_1e-6_per_K": {"100 K": 12.1, "200 K": 16.4, "300 K": 17.6, "400 K": 18.0, "500 K": 18.2, "700 K": 18.4, "1000 K": null, "1300 K": null}, "mean_linear_expansion_from_300_to_1000_K_1e-6_per_K": null, "fully_quasi_harmonic_expansion_at_300_K_1e-6_per_K": 19.4, "electrons_part_of_expansion_1e-6_per_K": 0.1, "mean_gruneisen_parameter_at_300_K": 1.75, "mean_frequency_by_third_of_the_modes_cm-1": {"lowest": 86, "middle": 156, "highest": 225}, "gruneisen_parameter_by_third_of_the_modes": {"lowest": 1.6, "middle": 1.9, "highest": 1.8}, "part_of_mean_expansion_by_third_of_the_modes_1e-6_per_K": {"lowest": 5.4, "middle": 6.4, "highest": 5.6}, "thermal_pressure_at_300_K_MPa_per_K": 3.7, "zero_point_swelling_percent_of_volume": 0.63, "volume_at_300_K_Å3_per_atom": 19.02, "density_at_300_K_g_per_cm3": 7.6, "static_bulk_modulus_GPa": 72, "bulk_modulus_at_0_K_GPa": 71, "bulk_modulus_at_300_K_GPa": 67, "heat_capacity_at_constant_pressure_at_300_K_J_per_K_mol_atoms": 24.7, "specific_heat_at_300_K_J_per_g_K": 0.284, "electrons_part_of_heat_capacity_J_per_K_mol_atoms": 0.4, "calculated_wavevectors": [{"at": "q = (0, 0, 1/4)", "percent_of_zone": 25.0, "modes_as_cm-1_and_gruneisen_parameter": [[41, 1.8], [45, 1.7], [64, 1.6], [90, 1.4], [94, 1.1], [101, 2.0], [124, 1.5], [136, 1.7], [144, 1.7], [159, 2.0], [160, 2.0], [202, 1.89], [205, 1.88], [221, 1.97], [224, 2.0], [230, 1.4], [254, 1.57], [264, 1.56]]}, {"at": "q = (0, 1, 1/4)", "percent_of_zone": 25.0, "modes_as_cm-1_and_gruneisen_parameter": [[61, 0.9], [63, 1.5], [90, 1.3], [96, 2.2], [106, 1.5], [122, 1.7], [131, 1.7], [136, 2.0], [143, 1.9], [148, 2.4], [192, 2.44], [194, 2.01], [202, 1.65], [206, 1.79], [216, 1.73], [219, 2.15], [227, 1.9], [265, 1.63]]}, {"at": "q = (1/2, 1/2, 1/4)", "percent_of_zone": 50.0, "modes_as_cm-1_and_gruneisen_parameter": [[62, 1.1], [65, 1.5], [83, 1.6], [106, 1.6], [111, 1.9], [116, 1.9], [125, 1.6], [139, 1.8], [154, 2.4], [155, 1.7], [172, 2.61], [195, 1.82], [207, 1.83], [208, 1.82], [221, 1.91], [224, 1.63], [232, 1.89], [240, 1.7]]}]}, "structure": {"cell": {"a": 5.326, "b": 9.321, "c": 4.519}, "sites": [["Mn", "2a", 0, 0, 0], ["Fe", "4e", 0.25, 0.25, 0], ["Sn", "2b", 0.5, 0, 0], ["Sn", "4j", 0, 0.1681, 0.5]], "relaxed_in": "r²SCAN", "starting_structure": "a calculated one from the Open Quantum Materials Database"}, "ground_state": {"method": "r²SCAN", "program": "dft", "energy_above_hull_meV_per_atom": 40, "magnetic_order": "ferromagnetic"}, "notes_on_the_results": {"notes": ["The wavevectors were chosen by the learned potential PET-OMat, which gives 13.9 × 10⁻⁶/K for the mean coefficient at 300 K, on a structure that the potential relaxed and DFT didn't. In our tests such a set typically missed a denser one's mean coefficient by 1%, and one time in ten by 4%, and an axis by three times as much.", "By 1000 K its length along an axis has changed by over 1.7%, beyond which this first-order theory isn't trusted. At face value, and if the crystal stays solid, its mean coefficients in 10⁻⁶/K are 18.6 at 1000 K, 18.7 at 1300 K and an average of 18.3 from 300 to 1000 K, none of which is counted as a result.", "No mode at these wavevectors has a negative Grüneisen parameter.", "In DFT the crystal has no imaginary mode at the wavevectors that were calculated for these numbers, near the volume that zero-point motion gives it. The electrons are smeared by 0.25 eV, which can hide an instability that comes from states near the Fermi level. The crystal is stable throughout the zone in the learned potential PET-OMat, on a structure that the potential relaxed and DFT didn't.", "A separate calculation of its harmonic spectrum, by frozen waves, found no imaginary mode at its own wavevectors."]}, "run_times": {"this_property": ["The learned potential PET-OMat, relaxation, and quasi-harmonic phonons in supercells (6-atom unit cell): 85 s on 4 vCPUs (AMD EPYC).", "r²SCAN single point, 18 runs (6 atoms, 768 k-points, spin-polarised): 59 to 85 s each on 4 vCPUs (Intel Xeon), summing to 23 min.", "r²SCAN single point, 72 runs (24 atoms, spin-polarised): from 40 s (60 k-points) to 3.9 min (72 k-points) on 16 vCPUs, summing to 2.2 h.", "Together these used 37 vCPU-hours."]}}